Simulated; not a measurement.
{"formula": "ZrO2", "space_group": "P2_1/c", "property": "point defect", "of": {"defect": "Hf on Zr's site"}, "method": {"name": "HSE06 supercell at one k-point, with the atoms relaxed from where r²SCAN left them after a search in PBEsol, and corrected for its size, with r²SCAN's changes of energy in a larger supercell of 144 atoms", "program": "VASP 6.6.1, with our DFT code for the band gap and the permittivities, and pydefect 0.10.1 for the correction", "known_error": "This sort of defect wasn't checked systematically, but donors' levels deeper than 0.1 eV were 0.3 eV from measured ones on average, and anion vacancies' 0.5 eV; those tests had no larger supercell and no relaxation in the hybrid."}, "notes": ["Charges from +2 to −2 were calculated, in a supercell of 72 atoms whose images lie 9.6 Å apart. There, at one mean-value k-point, away from Γ, VASP relaxed 45 defect structures with PBEsol, and then, with r²SCAN, the best at each charge that the defect held. A relaxation stops, often at its first step in the second functional, once it is predicted to gain under 4 meV more in the first or 8 meV in the second, and that gain is counted. One that runs out of steps may have up to 50 meV left. The size correction (after Kumagai and Oba) uses a static permittivity of 17 to 23 by axis.", "Where Hf has a partly filled d or f shell, its levels are less sure, since its starting structures and spins are r²SCAN's, and a hybrid too can misplace such a shell.", "An electron that might trap itself beside it wasn't sought. This Hf has no valence electron left to give once the defect's charge is 0, so at +2 the further holes are on the host's atoms, some of which may have formed a new bond. Only the nearest neighbours are listed, so longer bonds may be left out.", "The remaining notes are on the crystal's structure and ground state.", "The gap in r²SCAN is typically 20 to 30% too narrow, by our tests."], "caution": "Some of these results are doubtful; see the notes after them.", "values": {"host_band_gap_eV": 5.26, "stable_charges": null, "transition_levels": [{"charges": "+2/0", "above_valence_band_eV": null, "below_conduction_band_eV": null}]}, "structure": {"cell": {"a": 5.154, "b": 5.225, "c": 5.332, "beta": 99.41}, "sites": [["Zr", "4e", 0.2239, 0.0422, 0.2903], ["O", "4e", 0.0503, 0.7427, 0.5222], ["O", "4e", 0.4313, 0.1674, 0.6551]], "relaxed_in": "r²SCAN", "starting_structure": "a measured one from the Crystallography Open Database"}, "ground_state": {"method": "r²SCAN", "program": "our DFT code", "energy_above_hull_meV_per_atom": 0, "magnetic_order": "none"}, "notes_on_the_results": {"notes": ["VASP then relaxed the perfect cell and three of the defect's structures in HSE06, on the same lattice. The perfect cell's atoms moved by up to 0.01 Å, which gained 0.03 eV, and the defect's structures were given the same moves beforehand. The valence-band top is the perfect cell's highest level, moved by r²SCAN's step from its k-point to the true top. The gap of 5.26 eV is HSE06's by our DFT code on r²SCAN's structure, plus the 0.05 eV by which relaxing widened it at the cell's k-point.", "The study in r²SCAN has these doubts. At a charge of +2, but for the move of the valence-band top to HSE06's, holes are bound hardly more deeply than in the perfect crystal, if at all, and may lie on the host. So that charge isn't counted. Whether a charge more positive than 0 is stable isn't known, since that turns on an energy that this method can't give. The hybrid started only from its structures, so a level beside a charge of +2 isn't settled here either.", "With r²SCAN, VASP also relaxed the states that are stable or nearly so in a larger supercell, of 144 atoms whose images lie 12.5 Å apart, and corrected them likewise. That changed their energies by +0.10 eV at +2, +0.02 eV at +1 and 0.00 eV at 0. HSE06 wasn't run in that cell, and its energies at those charges are given the same changes.", "As the Fermi level rises through the gap, the defect's charge seems to go from +2 to 0. (+2/0) isn't settled, and came out 0.64 eV above the valence-band top and 4.62 eV below the conduction-band bottom. It takes more than one electron at once (negative U), and there the charge +1 lies 0.40 eV higher. No negative state was found to be stable in the gap.", "Counting from the valence-band top, the study from r²SCAN's energies, in HSE06's gap of 5.21 eV on r²SCAN's structure, has (+2/0) at 0.50 eV. Not all of that study's levels are settled.", "At a charge of 0, it has 7 O at 2.04 to 2.25 Å, where Zr had 7 O at 2.05 to 2.27 Å. At a charge of +2, it has 7 O at 2.04 to 2.25 Å, where Zr had 7 O at 2.05 to 2.27 Å, and one O atom has moved 0.9 Å off its site.", "The defect's own relaxation in HSE06 gained 0.03 eV at +2, 0.02 eV at +1 and 0.00 eV at 0.", "The following capture's numbers are only for information, and aren't settled, since one of its two states isn't counted as stable. At a charge of +2 the defect can capture an electron from the conduction-band bottom, which frees 4.22 eV. The atoms then move, by 5.6 amu^½ Å in mass-weighted distance, and give 3.76 eV to phonons, so the emission peaks at 0.45 eV. Of that relaxation, 0.30 eV is the correction for the cell's size, mostly for the ions' polarisation beyond it. The motion and its forces are only those within the cell. By the forces that set off that motion, the phonons' mean energy is 50 meV, and so the Huang–Rhys factor is 75. That makes the band 1.02 eV wide at half its height in the cold, and 1.18 eV at 300 K. The two states' parabolas cross 0.01 eV up, which is the classical barrier to capture without light. Any error in HSE06's gap passes into these energies. This capture is at the level (+2/+1), 1.04 eV above the valence-band top and 4.22 eV below the conduction-band bottom. That isn't among the levels above, since the state at a charge of +1 misses being stable by 0.40 eV where it comes nearest. In that state, with one unpaired electron and 66% of the atoms' spin on one O, it has 7 O at 2.04 to 2.23 Å, where Zr had 7 O at 2.05 to 2.27 Å.", "HSE06 often makes so wide a gap too narrow, by a few tenths of an eV or, in the widest, by over 2 eV, so levels may lie further from one edge or both than is given, and one just inside the true gap may be missed."]}, "run_times": {"this_property": ["Our DFT code, r²SCAN single point (12 atoms, 72 k-points): 8 s on 4 vCPUs (AMD EPYC).", "Our DFT code, HSE06 single point with band energies (12 atoms, 40 k-points, bands at 5 k-points): 29 s on 16 vCPUs (AMD EPYC).", "Our DFT code, r²SCAN single point with band energies (12 atoms, 126 k-points, bands at 4 k-points): 7 s on 4 vCPUs (AMD EPYC).", "Our DFT code, r²SCAN DFPT Γ-point phonons, permittivity and Born charges with their ground state (12 atoms, 72 k-points, further k-points of its own for the field's response): 28 s on 16 vCPUs (Intel Xeon).", "pydefect, finite-size charge corrections, 57 runs: 2 to 4 s each on 4 vCPUs, summing to 2.2 min.", "Its runs, timed or not, include those on the perfect crystal, and the semilocal search for the defect's structures."]}}